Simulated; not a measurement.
{"formula": "CsV3Br12", "space_group": "R3c", "property": "Bader charges", "method": {"name": "r²SCAN+U+rVV10 (U = 1 eV on V), with Bader's analysis of the density", "program": "our DFT code", "known_error": "In our tests on over 100 crystals, our DFT code's and VASP's mean charges of an element differed by 0.01 e in the median, and by about 0.3 e at most, in perchlorates, where our DFT code's match a calculation with all the electrons."}, "notes": ["A Bader charge is not an oxidation state: in a salt it's usually smaller, and in an alloy it also counts how the atoms share the space.", "Our own script averages the atoms' charges, and gives any maximum of the density on a bond between two like atoms of a non-metal or metalloid to those atoms.", "Electrons between the atoms, as in an electride, count as an atom's unless the density has a maximum there.", "The remaining notes are on the crystal's structure and ground state.", "r²SCAN+U+rVV10 can choose the wrong magnetic order, or give one to a crystal that really has none."], "caution": "The crystal's structure or ground state is in some doubt; see the notes after the results.", "values": {"mean_charges_e": {"Cs": 0.86, "V": 1.64, "Br": -0.48}, "mean_basin_volumes_Å3": {"Cs": 38.6, "V": 11.1, "Br": 40.7}}, "structure": {"cell": {"a": 11.995, "c": 34.106}, "sites": [["Cs", "6a", 0, 0, 0], ["V", "18b", 0.002, 0.3842, 0.2586], ["Br", "18b", -0.0013, 0.4966, 0.9253], ["Br", "18b", 0.0057, 0.4989, 0.2032], ["Br", "18b", 0.0263, 0.5078, 0.3137], ["Br", "18b", 0.0622, 0.531, 0.5922]], "relaxed_in": "r²SCAN+U+rVV10 (U = 1 eV on V)", "starting_structure": "a calculated one from the Alexandria database"}, "ground_state": {"method": "r²SCAN+U+rVV10", "program": "our DFT code", "energy_above_hull_meV_per_atom": 136, "magnetic_order": "ferromagnetic", "kind_of_order_is_decided_in_this_method": false}, "notes_on_the_results": {"notes": ["The basins leave out 21% of the cell, where the density is under 0.001 electrons per bohr³.", "The remaining notes are on the crystal's structure and ground state.", "The magnetic order is undecided, since the lowest states are too close to rank with confidence.", "The ground state's Fermi level lies less than 0.1 eV above a gap of about 0.3 eV, with 2 electrons between them for every 32 atoms, and about 0.2 eV below a gap of about 1.2 eV, with 4 holes between them for every 32 atoms.", "The crystal comes out as a metal with its U, which suits insulators: a U favours moments, and an order of charges or orbitals that would open a gap can be missed."]}, "run_times": {"this_property": ["Our DFT code, r²SCAN+U+rVV10 single point with Bader charges (32 atoms, 108 k-points, spin-polarised): 7.6 min on 16 vCPUs (Intel Xeon)."]}}